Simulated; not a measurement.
{"formula": "La8Ge5S", "space_group": "I-4", "property": "Bader charges", "method": {"name": "r²SCAN, with Bader's analysis of the density", "program": "our DFT code", "known_error": "In our tests on over 100 crystals, our DFT code's and VASP's mean charges of an element differed by 0.01 e in the median, and by about 0.3 e at most, in perchlorates, where our DFT code's match a calculation with all the electrons."}, "notes": ["Sites are numbered by element in the order of the structure's list, and are given only where an element's atoms differ by 0.05 e or more.", "A Bader charge is not an oxidation state: in a salt it's usually smaller, and in an alloy it also counts how the atoms share the space.", "Our own script averages the atoms' charges, and gives any maximum of the density on a bond between two like atoms of a non-metal or metalloid to those atoms.", "Electrons between the atoms, as in an electride, count as an atom's unless the density has a maximum there."], "caution": "The crystal's structure or ground state is in some doubt; see the notes after the results.", "values": {"mean_charges_e": {"La": 1.36, "Ge": -1.87, "S": -1.49}, "charges_of_unlike_sites_e": {"La1": 1.33, "La2": 1.39}, "mean_basin_volumes_Å3": {"La": 24.9, "Ge": 34.8, "S": 29.8}}, "structure": {"cell": {"a": 9.286, "c": 9.349}, "sites": [["La", "8g", 0.068, 0.3152, 0.9379], ["La", "8g", 0.0692, 0.1873, 0.3072], ["Ge", "2a", 0, 0, 0], ["Ge", "8g", 0.1251, 0.2477, 0.6242], ["S", "2c", 0, 0.5, 0.25]], "relaxed_in": "r²SCAN", "starting_structure": "a calculated one from the Alexandria database"}, "ground_state": {"method": "r²SCAN", "program": "our DFT code", "energy_above_hull_meV_per_atom": 39, "magnetic_order": "ferromagnetic", "kind_of_order_is_decided_in_this_method": false}, "notes_on_the_results": {"notes": ["The remaining notes are on the crystal's structure and ground state.", "The magnetic order is undecided, since the lowest states are too close to rank with confidence. DFT often gives a metal weak moments that the real one lacks, so this one's may not be real."]}, "run_times": {"this_property": ["Our DFT code, r²SCAN single point with Bader charges (14 atoms, 6×6×6 k-mesh, spin-polarised): 90 s on 16 vCPUs (AMD EPYC)."]}}